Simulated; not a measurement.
{"material": "amorphous Ti₀.₇Nb₀.₃O₁.₈₄N₀.₂ on GaN", "family": "amorphous insulators on GaN and silicon carbide", "design": {"channel": "GaN", "host": "Ti", "guest": "Nb", "share": 0.3, "nitrogen": 0.1}, "what": "one periodic stack of amorphous Ti₀.₇Nb₀.₃O₁.₈₄N₀.₂ and GaN(0001), with two interfaces", "formula": "Ga120Nb11Ti26H18N129O75", "method": "Quenched from the melt with the learned potential PET-MAD, and partly relaxed in r²SCAN with the channel's inner planes held. The barriers use this stack's line-up, HSE06 edges for the channel, and dielectric-dependent PBE0 edges for the vibrating glass. The channel is two mirrored halves, whose backs are capped with hydrogen and face each other across a gap.", "check_against_measurements": {"summary": "Barriers for holes were compared with 18 photoemission values from three groups, mostly of simple oxides on GaN. A change of insulator within one group's values was 0.63 eV off, against 1.03 eV for predicting no change, but among the metal oxides alone it was hardly better than predicting no change. Barriers for electrons failed the same check (1.6 eV off, no better than no change), and oxynitrides, the interface's own dipole and the other properties are unchecked.", "properties": {"barrier for holes": {"bar": "missed, with an error in a change of 0.63 eV, where 0.5 was allowed and predicting no change gives 1.03", "least_change_taken_as_resolved": "0.65 eV"}}, "failed": {"barrier for electrons": "an error in a change of 1.63 eV, against a bar of 0.50 and 1.60 for predicting no change"}}, "known_limit": "Against 12 measured cases on GaN and SiC, ten of this method's conduction edges were within about 0.8 eV, as often high as low. MgO's was about 3 eV too low, and that of an oxide of Al and Ti 1.5 eV too high. So a change in the barrier for electrons between insulators was no better than predicting none.", "caveats": ["By our own rule, a cell is partly crystallised if its cations' strongest Bragg peak is over half a perfect crystal's. Glassy ones have 0.15 to 0.4 of it, and some lie between.", "The hybrid's gaps of these glasses can miss those of real films by about 2 eV either way. Silica's is 9.9 eV against a measured 8.9 (Afanas'ev and Stesmans, 2000), and MgO's barriers on GaN are 2.3 eV for holes and 0.1 for electrons, against a measured 1.2 and 2.8 (Supardan and colleagues, 2019)."], "against_photoemission": "This very pair wasn't compared. In the check's TiO₂ on GaN, the insulator's conduction edge over the channel's valence edge is 0.53 eV above one group's measured value, and the barrier for holes is 0.34 eV above one group's measured value. Nitrogen moves the valence edge, and this design may miss by another amount.", "quench_ps": 13.8, "partly_crystallised": false, "strongest_bragg_peak_of_the_cations": 0.233, "barriers_ev": {"electrons": 0.309, "holes": 0.638}, "r2scan_gap_at_one_k_point_ev": 2.238, "largest_force_left_ev_angstrom": 0.059, "structure_from_learned_potential": {"lattice_angstrom": [[9.567, 5.524, 0.0], [-9.567, 5.524, 0.0], [0.0, 0.0, 46.485]], "sites_fractional": [["Ga", 0.9934, 0.501, 0.6018], ["Ga", 0.1688, 0.8373, 0.6021], ["Ga", 1.0, 0.001, 0.6055], ["Ga", 0.1656, 0.3392, 0.6019], ["Ga", 0.3318, 0.6696, 0.6024], ["Ga", 0.3291, 0.1709, 0.6016], ["Ga", 0.496, 0.5009, 0.6027], ["Ga", 0.669, 0.8364, 0.6056], ["Ga", 0.5017, 0.004, 0.6037], ["Ga", 0.6591, 0.3297, 0.604], ["Ga", 0.8256, 0.6608, 0.6049], ["Ga", 0.8359, 0.1713, 0.6041], ["N", 0.1626, 0.6692, 0.5891], ["N", 0.3353, 0.0052, 0.5892], ["N", 0.1595, 0.1675, 0.5896], ["N", 0.3329, 0.5042, 0.5885], ["N", 0.5023, 0.8364, 0.5909], ["N", 0.497, 0.3343, 0.5891], ["N", 0.6642, 0.6685, 0.5906], ["N", 0.8353, 0.0025, 0.591], ["N", 0.6687, 0.169, 0.5899], ["N", 0.8258, 0.497, 0.5895], ["N", 0.9953, 0.8315, 0.5917], ["N", 0.9981, 0.337, 0.5887], ["Ga", 0.1661, 0.6668, 0.5473], ["Ga", 0.3343, 0.0008, 0.5474], ["Ga", 0.1649, 0.1663, 0.5475], ["Ga", 0.3335, 0.5006, 0.5471], ["Ga", 0.5011, 0.834, 0.5483], ["Ga", 0.5002, 0.3337, 0.5474], ["Ga", 0.6665, 0.6672, 0.5483], ["Ga", 0.8338, 0.0004, 0.5485], ["Ga", 0.6675, 0.1674, 0.548], ["Ga", 0.832, 0.4995, 0.5477], ["Ga", 0.9987, 0.8329, 0.5484], ["Ga", 0.9993, 0.3334, 0.5473], ["N", 0.0, 0.5, 0.5339], ["N", 0.1667, 0.8333, 0.5339], ["N", 0.0, 0.0, 0.5339], ["N", 0.1667, 0.3333, 0.5339], ["N", 0.3333, 0.6667, 0.5339], ["N", 0.3333, 0.1667, 0.5339], ["N", 0.5, 0.5, 0.5339], ["N", 0.6667, 0.8333, 0.5339], ["N", 0.5, 0.0, 0.5339], ["N", 0.6667, 0.3333, 0.5339], ["N", 0.8333, 0.6667, 0.5339], ["N", 0.8333, 0.1667, 0.5339], ["Ga", 0.0, 0.5, 0.4918], ["Ga", 0.1667, 0.8333, 0.4918], ["Ga", 0.0, 0.0, 0.4918], ["Ga", 0.1667, 0.3333, 0.4918], ["Ga", 0.3333, 0.6667, 0.4918], ["Ga", 0.3333, 0.1667, 0.4918], ["Ga", 0.5, 0.5, 0.4918], ["Ga", 0.6667, 0.8333, 0.4918], ["Ga", 0.5, 0.0, 0.4918], ["Ga", 0.6667, 0.3333, 0.4918], ["Ga", 0.8333, 0.6667, 0.4918], ["Ga", 0.8333, 0.1667, 0.4918], ["N", 0.1667, 0.6667, 0.4781], ["N", 0.3333, 1.0, 0.4781], ["N", 0.1667, 0.1667, 0.4781], ["N", 0.3333, 0.5, 0.4781], ["N", 0.5, 0.8333, 0.4781], ["N", 0.5, 0.3333, 0.4781], ["N", 0.6667, 0.6667, 0.4781], ["N", 0.8333, 1.0, 0.4781], ["N", 0.6667, 0.1667, 0.4781], ["N", 0.8333, 0.5, 0.4781], ["N", 0.0, 0.8333, 0.4781], ["N", 1.0, 0.3333, 0.4781], ["Ga", 0.1667, 0.6667, 0.436], ["Ga", 0.3333, 1.0, 0.436], ["Ga", 0.1667, 0.1667, 0.436], ["Ga", 0.3333, 0.5, 0.436], ["Ga", 0.5, 0.8333, 0.436], ["Ga", 0.5, 0.3333, 0.436], ["Ga", 0.6667, 0.6667, 0.436], ["Ga", 0.8333, 1.0, 0.436], ["Ga", 0.6667, 0.1667, 0.436], ["Ga", 0.8333, 0.5, 0.436], ["Ga", 0.0, 0.8333, 0.436], ["Ga", 1.0, 0.3333, 0.436], ["N", 0.0, 0.5, 0.4222], ["N", 0.1667, 0.8333, 0.4222], ["N", 0.0, 0.0, 0.4222], ["N", 0.1667, 0.3333, 0.4222], ["N", 0.3333, 0.6667, 0.4222], ["N", 0.3333, 0.1667, 0.4222], ["N", 0.5, 0.5, 0.4222], ["N", 0.6667, 0.8333, 0.4222], ["N", 0.5, 0.0, 0.4222], ["N", 0.6667, 0.3333, 0.4222], ["N", 0.8333, 0.6667, 0.4222], ["N", 0.8333, 0.1667, 0.4222], ["Ga", 0.0, 0.5, 0.3801], ["Ga", 0.1667, 0.8333, 0.3801], ["Ga", 0.0, 0.0, 0.3801], ["Ga", 0.1667, 0.3333, 0.3801], ["Ga", 0.3333, 0.6667, 0.3801], ["Ga", 0.3333, 0.1667, 0.3801], ["Ga", 0.5, 0.5, 0.3801], ["Ga", 0.6667, 0.8333, 0.3801], ["Ga", 0.5, 0.0, 0.3801], ["Ga", 0.6667, 0.3333, 0.3801], ["Ga", 0.8333, 0.6667, 0.3801], ["Ga", 0.8333, 0.1667, 0.3801], ["N", 0.1667, 0.6667, 0.3663], ["N", 0.3333, 1.0, 0.3663], ["N", 0.1667, 0.1667, 0.3663], ["N", 0.3333, 0.5, 0.3663], ["N", 0.5, 0.8333, 0.3663], ["N", 0.5, 0.3333, 0.3663], ["N", 0.6667, 0.6667, 0.3663], ["N", 0.8333, 1.0, 0.3663], ["N", 0.6667, 0.1667, 0.3663], ["N", 0.8333, 0.5, 0.3663], ["N", 0.0, 0.8333, 0.3663], ["N", 1.0, 0.3333, 0.3663], ["H", 0.3333, 1.0, 0.3444], ["H", 0.1667, 0.1667, 0.3444], ["H", 0.3333, 0.5, 0.3444], ["H", 0.5, 0.8333, 0.3444], ["H", 0.6667, 0.6667, 0.3444], ["H", 0.6667, 0.1667, 0.3444], ["H", 0.8333, 0.5, 0.3444], ["H", 0.0, 0.8333, 0.3444], ["H", 1.0, 0.3333, 0.3444], ["Ga", 0.9979, 0.5027, 0.0004], ["Ga", 0.1632, 0.835, 0.9984], ["Ga", 0.9989, 0.0056, 0.0012], ["Ga", 0.167, 0.3379, 0.0004], ["Ga", 0.329, 0.6687, 0.9992], ["Ga", 0.334, 0.1699, 0.9983], ["Ga", 0.5004, 0.5027, 0.0011], ["Ga", 0.6645, 0.8351, 0.9995], ["Ga", 0.4945, 0.9973, 0.9993], ["Ga", 0.6654, 0.3348, 0.0006], ["Ga", 0.8328, 0.6699, 0.002], ["Ga", 0.831, 0.1687, 0.0023], ["N", 0.1633, 0.6692, 0.0139], ["N", 0.3297, 0.0021, 0.0129], ["N", 0.1695, 0.1717, 0.0135], ["N", 0.3343, 0.5045, 0.0134], ["N", 0.4972, 0.832, 0.0135], ["N", 0.4988, 0.3347, 0.0142], ["N", 0.6655, 0.6701, 0.0139], ["N", 0.8292, 0.0007, 0.0143], ["N", 0.6608, 0.1644, 0.0137], ["N", 0.8318, 0.5019, 0.0144], ["N", 0.0007, 0.8394, 0.0141], ["N", 0.9988, 0.3362, 0.0148], ["Ga", 0.1664, 0.6673, 0.0556], ["Ga", 0.3326, 0.0004, 0.0551], ["Ga", 0.168, 0.1676, 0.0555], ["Ga", 0.3335, 0.5009, 0.0556], ["Ga", 0.4996, 0.833, 0.0554], ["Ga", 0.4995, 0.3329, 0.0558], ["Ga", 0.6664, 0.6674, 0.0559], ["Ga", 0.8326, 0.9996, 0.0561], ["Ga", 0.6652, 0.1659, 0.0558], ["Ga", 0.8334, 0.5, 0.0561], ["Ga", 0.0012, 0.8345, 0.0559], ["Ga", 0.0003, 0.3341, 0.0562], ["N", 0.0, 0.5, 0.0696], ["N", 0.1667, 0.8333, 0.0696], ["N", 0.0, 0.0, 0.0696], ["N", 0.1667, 0.3333, 0.0696], ["N", 0.3333, 0.6667, 0.0696], ["N", 0.3333, 0.1667, 0.0696], ["N", 0.5, 0.5, 0.0696], ["N", 0.6667, 0.8333, 0.0696], ["N", 0.5, 0.0, 0.0696], ["N", 0.6667, 0.3333, 0.0696], ["N", 0.8333, 0.6667, 0.0696], ["N", 0.8333, 0.1667, 0.0696], ["Ga", 0.0, 0.5, 0.1117], ["Ga", 0.1667, 0.8333, 0.1117], ["Ga", 0.0, 0.0, 0.1117], ["Ga", 0.1667, 0.3333, 0.1117], ["Ga", 0.3333, 0.6667, 0.1117], ["Ga", 0.3333, 0.1667, 0.1117], ["Ga", 0.5, 0.5, 0.1117], ["Ga", 0.6667, 0.8333, 0.1117], ["Ga", 0.5, 0.0, 0.1117], ["Ga", 0.6667, 0.3333, 0.1117], ["Ga", 0.8333, 0.6667, 0.1117], ["Ga", 0.8333, 0.1667, 0.1117], ["N", 0.1667, 0.6667, 0.1255], ["N", 0.3333, 1.0, 0.1255], ["N", 0.1667, 0.1667, 0.1255], ["N", 0.3333, 0.5, 0.1255], ["N", 0.5, 0.8333, 0.1255], ["N", 0.5, 0.3333, 0.1255], ["N", 0.6667, 0.6667, 0.1255], ["N", 0.8333, 1.0, 0.1255], ["N", 0.6667, 0.1667, 0.1255], ["N", 0.8333, 0.5, 0.1255], ["N", 0.0, 0.8333, 0.1255], ["N", 1.0, 0.3333, 0.1255], ["Ga", 0.1667, 0.6667, 0.1676], ["Ga", 0.3333, 1.0, 0.1676], ["Ga", 0.1667, 0.1667, 0.1676], ["Ga", 0.3333, 0.5, 0.1676], ["Ga", 0.5, 0.8333, 0.1676], ["Ga", 0.5, 0.3333, 0.1676], ["Ga", 0.6667, 0.6667, 0.1676], ["Ga", 0.8333, 1.0, 0.1676], ["Ga", 0.6667, 0.1667, 0.1676], ["Ga", 0.8333, 0.5, 0.1676], ["Ga", 0.0, 0.8333, 0.1676], ["Ga", 1.0, 0.3333, 0.1676], ["N", 0.0, 0.5, 0.1814], ["N", 0.1667, 0.8333, 0.1814], ["N", 0.0, 0.0, 0.1814], ["N", 0.1667, 0.3333, 0.1814], ["N", 0.3333, 0.6667, 0.1814], ["N", 0.3333, 0.1667, 0.1814], ["N", 0.5, 0.5, 0.1814], ["N", 0.6667, 0.8333, 0.1814], ["N", 0.5, 0.0, 0.1814], ["N", 0.6667, 0.3333, 0.1814], ["N", 0.8333, 0.6667, 0.1814], ["N", 0.8333, 0.1667, 0.1814], ["Ga", 0.0, 0.5, 0.2235], ["Ga", 0.1667, 0.8333, 0.2235], ["Ga", 0.0, 0.0, 0.2235], ["Ga", 0.1667, 0.3333, 0.2235], ["Ga", 0.3333, 0.6667, 0.2235], ["Ga", 0.3333, 0.1667, 0.2235], ["Ga", 0.5, 0.5, 0.2235], ["Ga", 0.6667, 0.8333, 0.2235], ["Ga", 0.5, 0.0, 0.2235], ["Ga", 0.6667, 0.3333, 0.2235], ["Ga", 0.8333, 0.6667, 0.2235], ["Ga", 0.8333, 0.1667, 0.2235], ["N", 0.1667, 0.6667, 0.2373], ["N", 0.3333, 1.0, 0.2373], ["N", 0.1667, 0.1667, 0.2373], ["N", 0.3333, 0.5, 0.2373], ["N", 0.5, 0.8333, 0.2373], ["N", 0.5, 0.3333, 0.2373], ["N", 0.6667, 0.6667, 0.2373], ["N", 0.8333, 1.0, 0.2373], ["N", 0.6667, 0.1667, 0.2373], ["N", 0.8333, 0.5, 0.2373], ["N", 0.0, 0.8333, 0.2373], ["N", 1.0, 0.3333, 0.2373], ["H", 0.3333, 1.0, 0.2592], ["H", 0.1667, 0.1667, 0.2592], ["H", 0.3333, 0.5, 0.2592], ["H", 0.5, 0.8333, 0.2592], ["H", 0.6667, 0.6667, 0.2592], ["H", 0.6667, 0.1667, 0.2592], ["H", 0.8333, 0.5, 0.2592], ["H", 0.0, 0.8333, 0.2592], ["H", 1.0, 0.3333, 0.2592], ["Ti", 0.2914, 0.2342, 0.8323], ["Ti", 0.1387, 0.9164, 0.838], ["Nb", 0.0133, 0.1936, 0.9389], ["O", 0.5722, 0.8875, 0.8992], ["O", 0.219, 0.6921, 0.9082], ["Nb", 0.4211, 0.344, 0.6705], ["O", 0.5236, 0.5399, 0.7868], ["O", 0.8267, 0.21, 0.8628], ["Nb", 0.0101, 0.1136, 0.786], ["N", 0.1506, 0.8211, 0.9572], ["O", 0.4627, 0.4719, 0.6415], ["O", 0.0053, 0.9801, 0.7592], ["O", 0.5629, 0.6225, 0.8896], ["N", 0.0037, 0.7072, 0.7531], ["O", 0.5416, 0.9024, 0.8444], ["O", 0.9851, 0.4908, 0.9599], ["O", 0.1497, 0.8659, 0.6978], ["O", 0.4695, 0.967, 0.6989], ["O", 0.329, 0.0774, 0.8219], ["O", 0.2866, 0.8149, 0.7463], ["O", 0.5375, 0.1208, 0.862], ["Ti", 0.8818, 0.2237, 0.6804], ["O", 0.6517, 0.4456, 0.908], ["O", 0.2304, 0.3452, 0.8566], ["O", 0.3864, 0.1435, 0.683], ["O", 0.1069, 0.168, 0.9077], ["O", 0.1664, 0.3811, 0.6404], ["O", 0.7321, 0.5886, 0.8518], ["O", 0.835, 0.375, 0.7511], ["O", 0.7261, 0.5904, 0.7446], ["O", 0.8641, 0.8112, 0.6978], ["Ti", 0.1996, 0.012, 0.6629], ["Ti", 0.8528, 0.8817, 0.8297], ["O", 0.9927, 0.2908, 0.8092], ["Ti", 0.8483, 0.9221, 0.6704], ["O", 0.6138, 0.7351, 0.8256], ["Ti", 0.7449, 0.6068, 0.8898], ["Ti", 0.9631, 0.7353, 0.7124], ["O", 0.5231, 0.0294, 0.6427], ["Ti", 0.2582, 0.1058, 0.9043], ["O", 0.9839, 0.3448, 0.9186], ["Ti", 0.8248, 0.5217, 0.7656], ["O", 0.2044, 0.8907, 0.6411], ["O", 0.7302, 0.2479, 0.6872], ["O", 0.2039, 0.2381, 0.7996], ["Nb", 0.2309, 0.4858, 0.718], ["N", 0.9905, 0.1066, 0.8545], ["Nb", 0.524, 0.3564, 0.9408], ["O", 0.2886, 0.6576, 0.9599], ["O", 0.9918, 0.2201, 0.7566], ["O", 0.4537, 0.9497, 0.9613], ["Nb", 0.5315, 0.832, 0.7995], ["O", 0.3387, 0.0033, 0.913], ["O", 0.363, 0.1982, 0.9581], ["Nb", 0.6643, 0.0876, 0.8824], ["Nb", 0.0195, 0.2901, 0.8486], ["Nb", 0.1638, 0.6828, 0.7745], ["N", 0.0469, 0.977, 0.8131], ["Ti", 0.8247, 0.327, 0.9417], ["O", 0.5187, 0.4956, 0.961], ["Ti", 0.2233, 0.6635, 0.8698], ["O", 0.8104, 0.7817, 0.9134], ["O", 0.34, 0.7178, 0.7976], ["N", 0.2639, 0.644, 0.6972], ["O", 0.2753, 0.4821, 0.9113], ["O", 0.6035, 0.8035, 0.7659], ["Nb", 0.1467, 0.5155, 0.6596], ["Ti", 0.9808, 0.3757, 0.7701], ["Ti", 0.368, 0.4585, 0.8851], ["O", 0.2982, 0.6677, 0.641], ["O", 0.0187, 0.9897, 0.6484], ["Ti", 0.9593, 0.9909, 0.8858], ["O", 0.4236, 0.5545, 0.7332], ["O", 0.9763, 0.8501, 0.86], ["N", 0.0617, 0.378, 0.6942], ["O", 0.8295, 0.7377, 0.8009], ["O", 0.8512, 0.056, 0.6934], ["Ti", 0.6263, 0.5261, 0.8171], ["O", 0.2238, 0.0867, 0.8657], ["N", 0.1503, 0.3544, 0.9603], ["O", 0.387, 0.3071, 0.9046], ["O", 0.7081, 0.4505, 0.7972], ["O", 0.3037, 0.3652, 0.6944], ["N", 0.6735, 0.3394, 0.9597], ["O", 0.8517, 0.6946, 0.9631], ["O", 0.2917, 0.1804, 0.6407], ["Ti", 0.5676, 0.7643, 0.863], ["O", 0.9226, 0.6298, 0.9058], ["Ti", 0.7546, 0.4741, 0.6678], ["O", 0.4667, 0.3769, 0.835], ["Ti", 0.3121, 0.8526, 0.9373], ["O", 0.8269, 0.9984, 0.8039], ["O", 0.5994, 0.4401, 0.6889], ["Ti", 0.4337, 0.9989, 0.8332], ["O", 0.9879, 0.53, 0.7916], ["O", 0.8393, 0.1928, 0.9621], ["O", 0.9853, 0.5033, 0.6426], ["O", 0.6638, 0.8418, 0.9595], ["O", 0.8388, 0.0366, 0.913], ["Nb", 0.981, 0.7662, 0.9338], ["Ti", 0.3008, 0.829, 0.7076], ["O", 0.5213, 0.9975, 0.7984], ["Ti", 0.698, 0.8581, 0.9228], ["O", 0.7121, 0.85, 0.6446], ["Ti", 0.5798, 0.6263, 0.7535], ["O", 0.0758, 0.9416, 0.9122], ["O", 0.7667, 0.8826, 0.8665], ["O", 0.1318, 0.8063, 0.8032], ["O", 0.3704, 0.6341, 0.8635], ["O", 0.2668, 0.8406, 0.8512], ["O", 0.6911, 0.1961, 0.9131], ["O", 0.9961, 0.0488, 0.9629], ["N", 0.1518, 0.5159, 0.7548], ["O", 0.6294, 0.3169, 0.6439], ["Ti", 0.1563, 0.5049, 0.9385], ["O", 0.0853, 0.4911, 0.8603], ["Ti", 0.5465, 0.124, 0.6742], ["Ti", 0.9951, 0.836, 0.7819], ["O", 0.8678, 0.1866, 0.643], ["O", 0.7934, 0.6113, 0.6435], ["O", 0.9015, 0.573, 0.6957]]}, "structure_after_r2scan": {"lattice_angstrom": [[9.567, 5.524, 0.0], [-9.567, 5.524, 0.0], [0.0, 0.0, 46.485]], "sites_fractional": [["Ga", 0.9975, 0.5, 0.6018], ["Ga", 0.1708, 0.8345, 0.6016], ["Ga", 0.0028, 0.9981, 0.6057], ["Ga", 0.1672, 0.3362, 0.6018], ["Ga", 0.3326, 0.6656, 0.6033], ["Ga", 0.3325, 0.1674, 0.6018], ["Ga", 0.4971, 0.496, 0.6031], ["Ga", 0.6704, 0.8327, 0.6054], ["Ga", 0.5036, 0.0023, 0.6039], ["Ga", 0.6672, 0.3308, 0.6034], ["Ga", 0.8297, 0.662, 0.6043], ["Ga", 0.8378, 0.1687, 0.6041], ["N", 0.1663, 0.6674, 0.5889], ["N", 0.3374, 0.0026, 0.589], ["N", 0.1631, 0.1653, 0.5899], ["N", 0.3352, 0.5015, 0.5887], ["N", 0.5031, 0.8335, 0.5913], ["N", 0.5007, 0.331, 0.5892], ["N", 0.6647, 0.6643, 0.5904], ["N", 0.8376, 0.9997, 0.591], ["N", 0.6708, 0.1667, 0.5898], ["N", 0.8313, 0.499, 0.5892], ["N", 0.9991, 0.8311, 0.5909], ["N", 0.9999, 0.3348, 0.5886], ["Ga", 0.1667, 0.6665, 0.5473], ["Ga", 0.3347, 0.0007, 0.5474], ["Ga", 0.1653, 0.1661, 0.5478], ["Ga", 0.3339, 0.5005, 0.5474], ["Ga", 0.5009, 0.8334, 0.5486], ["Ga", 0.5006, 0.3333, 0.5476], ["Ga", 0.6663, 0.6665, 0.5483], ["Ga", 0.8342, 0.0001, 0.5486], ["Ga", 0.6676, 0.167, 0.548], ["Ga", 0.8328, 0.5, 0.5476], ["Ga", 0.9993, 0.833, 0.5482], ["Ga", 0.9995, 0.3332, 0.5474], ["N", 0.0, 0.5, 0.5339], ["N", 0.1667, 0.8333, 0.5339], ["N", 0.0, 0.0, 0.5339], ["N", 0.1667, 0.3333, 0.5339], ["N", 0.3333, 0.6667, 0.5339], ["N", 0.3333, 0.1667, 0.5339], ["N", 0.5, 0.5, 0.5339], ["N", 0.6667, 0.8333, 0.5339], ["N", 0.5, 0.0, 0.5339], ["N", 0.6667, 0.3333, 0.5339], ["N", 0.8333, 0.6667, 0.5339], ["N", 0.8333, 0.1667, 0.5339], ["Ga", 0.0, 0.5, 0.4918], ["Ga", 0.1667, 0.8333, 0.4918], ["Ga", 0.0, 0.0, 0.4918], ["Ga", 0.1667, 0.3333, 0.4918], ["Ga", 0.3333, 0.6667, 0.4918], ["Ga", 0.3333, 0.1667, 0.4918], ["Ga", 0.5, 0.5, 0.4918], ["Ga", 0.6667, 0.8333, 0.4918], ["Ga", 0.5, 0.0, 0.4918], ["Ga", 0.6667, 0.3333, 0.4918], ["Ga", 0.8333, 0.6667, 0.4918], ["Ga", 0.8333, 0.1667, 0.4918], ["N", 0.1667, 0.6667, 0.4781], ["N", 0.3333, 1.0, 0.4781], ["N", 0.1667, 0.1667, 0.4781], ["N", 0.3333, 0.5, 0.4781], ["N", 0.5, 0.8333, 0.4781], ["N", 0.5, 0.3333, 0.4781], ["N", 0.6667, 0.6667, 0.4781], ["N", 0.8333, 1.0, 0.4781], ["N", 0.6667, 0.1667, 0.4781], ["N", 0.8333, 0.5, 0.4781], ["N", 0.0, 0.8333, 0.4781], ["N", 1.0, 0.3333, 0.4781], ["Ga", 0.1667, 0.6667, 0.436], ["Ga", 0.3333, 1.0, 0.436], ["Ga", 0.1667, 0.1667, 0.436], ["Ga", 0.3333, 0.5, 0.436], ["Ga", 0.5, 0.8333, 0.436], ["Ga", 0.5, 0.3333, 0.436], ["Ga", 0.6667, 0.6667, 0.436], ["Ga", 0.8333, 1.0, 0.436], ["Ga", 0.6667, 0.1667, 0.436], ["Ga", 0.8333, 0.5, 0.436], ["Ga", 0.0, 0.8333, 0.436], ["Ga", 1.0, 0.3333, 0.436], ["N", 0.0, 0.5, 0.4222], ["N", 0.1667, 0.8333, 0.4222], ["N", 0.0, 0.0, 0.4222], ["N", 0.1667, 0.3333, 0.4222], ["N", 0.3333, 0.6667, 0.4222], ["N", 0.3333, 0.1667, 0.4222], ["N", 0.5, 0.5, 0.4222], ["N", 0.6667, 0.8333, 0.4222], ["N", 0.5, 0.0, 0.4222], ["N", 0.6667, 0.3333, 0.4222], ["N", 0.8333, 0.6667, 0.4222], ["N", 0.8333, 0.1667, 0.4222], ["Ga", 0.0, 0.5, 0.3801], ["Ga", 0.1667, 0.8333, 0.3801], ["Ga", 0.0, 0.0, 0.3801], ["Ga", 0.1667, 0.3333, 0.3801], ["Ga", 0.3333, 0.6667, 0.3801], ["Ga", 0.3333, 0.1667, 0.3801], ["Ga", 0.5, 0.5, 0.3801], ["Ga", 0.6667, 0.8333, 0.3801], ["Ga", 0.5, 0.0, 0.3801], ["Ga", 0.6667, 0.3333, 0.3801], ["Ga", 0.8333, 0.6667, 0.3801], ["Ga", 0.8333, 0.1667, 0.3801], ["N", 0.1667, 0.6667, 0.3663], ["N", 0.3333, 1.0, 0.3663], ["N", 0.1667, 0.1667, 0.3663], ["N", 0.3333, 0.5, 0.3663], ["N", 0.5, 0.8333, 0.3663], ["N", 0.5, 0.3333, 0.3663], ["N", 0.6667, 0.6667, 0.3663], ["N", 0.8333, 1.0, 0.3663], ["N", 0.6667, 0.1667, 0.3663], ["N", 0.8333, 0.5, 0.3663], ["N", 0.0, 0.8333, 0.3663], ["N", 1.0, 0.3333, 0.3663], ["H", 0.3333, 1.0, 0.3444], ["H", 0.1667, 0.1667, 0.3444], ["H", 0.3333, 0.5, 0.3444], ["H", 0.5, 0.8333, 0.3444], ["H", 0.6667, 0.6667, 0.3444], ["H", 0.6667, 0.1667, 0.3444], ["H", 0.8333, 0.5, 0.3444], ["H", 0.0, 0.8333, 0.3444], ["H", 1.0, 0.3333, 0.3444], ["Ga", 0.999, 0.5009, 0.0004], ["Ga", 0.1644, 0.8326, 0.9988], ["Ga", 0.9998, 0.0038, 0.0013], ["Ga", 0.1672, 0.3356, 0.0005], ["Ga", 0.3302, 0.6665, 0.9995], ["Ga", 0.3354, 0.1678, 0.998], ["Ga", 0.5019, 0.5009, 0.0005], ["Ga", 0.666, 0.8341, 0.9997], ["Ga", 0.4955, 0.9949, 0.9993], ["Ga", 0.6675, 0.3335, 0.0002], ["Ga", 0.8343, 0.6687, 0.0022], ["Ga", 0.8322, 0.1671, 0.0024], ["N", 0.1646, 0.6669, 0.0141], ["N", 0.3312, 0.0005, 0.0129], ["N", 0.1709, 0.1698, 0.0134], ["N", 0.3356, 0.5023, 0.0133], ["N", 0.4984, 0.8302, 0.0136], ["N", 0.5002, 0.3332, 0.0138], ["N", 0.6665, 0.6684, 0.0138], ["N", 0.8307, 0.9996, 0.0144], ["N", 0.6621, 0.1629, 0.0136], ["N", 0.8332, 0.5004, 0.0144], ["N", 0.0019, 0.838, 0.0142], ["N", 0.9995, 0.3347, 0.0148], ["Ga", 0.1664, 0.6669, 0.0557], ["Ga", 0.3328, 0.0003, 0.0551], ["Ga", 0.1682, 0.1675, 0.0555], ["Ga", 0.3338, 0.5007, 0.0556], ["Ga", 0.4997, 0.8328, 0.0555], ["Ga", 0.4996, 0.3328, 0.0556], ["Ga", 0.6663, 0.667, 0.0559], ["Ga", 0.8327, 0.9995, 0.0562], ["Ga", 0.6653, 0.1658, 0.0557], ["Ga", 0.8335, 0.4997, 0.0561], ["Ga", 0.0013, 0.8344, 0.056], ["Ga", 0.0003, 0.3341, 0.0563], ["N", 0.0, 0.5, 0.0696], ["N", 0.1667, 0.8333, 0.0696], ["N", 0.0, 0.0, 0.0696], ["N", 0.1667, 0.3333, 0.0696], ["N", 0.3333, 0.6667, 0.0696], ["N", 0.3333, 0.1667, 0.0696], ["N", 0.5, 0.5, 0.0696], ["N", 0.6667, 0.8333, 0.0696], ["N", 0.5, 0.0, 0.0696], ["N", 0.6667, 0.3333, 0.0696], ["N", 0.8333, 0.6667, 0.0696], ["N", 0.8333, 0.1667, 0.0696], ["Ga", 0.0, 0.5, 0.1117], ["Ga", 0.1667, 0.8333, 0.1117], ["Ga", 0.0, 0.0, 0.1117], ["Ga", 0.1667, 0.3333, 0.1117], ["Ga", 0.3333, 0.6667, 0.1117], ["Ga", 0.3333, 0.1667, 0.1117], ["Ga", 0.5, 0.5, 0.1117], ["Ga", 0.6667, 0.8333, 0.1117], ["Ga", 0.5, 0.0, 0.1117], ["Ga", 0.6667, 0.3333, 0.1117], ["Ga", 0.8333, 0.6667, 0.1117], ["Ga", 0.8333, 0.1667, 0.1117], ["N", 0.1667, 0.6667, 0.1255], ["N", 0.3333, 1.0, 0.1255], ["N", 0.1667, 0.1667, 0.1255], ["N", 0.3333, 0.5, 0.1255], ["N", 0.5, 0.8333, 0.1255], ["N", 0.5, 0.3333, 0.1255], ["N", 0.6667, 0.6667, 0.1255], ["N", 0.8333, 1.0, 0.1255], ["N", 0.6667, 0.1667, 0.1255], ["N", 0.8333, 0.5, 0.1255], ["N", 0.0, 0.8333, 0.1255], ["N", 1.0, 0.3333, 0.1255], ["Ga", 0.1667, 0.6667, 0.1676], ["Ga", 0.3333, 1.0, 0.1676], ["Ga", 0.1667, 0.1667, 0.1676], ["Ga", 0.3333, 0.5, 0.1676], ["Ga", 0.5, 0.8333, 0.1676], ["Ga", 0.5, 0.3333, 0.1676], ["Ga", 0.6667, 0.6667, 0.1676], ["Ga", 0.8333, 1.0, 0.1676], ["Ga", 0.6667, 0.1667, 0.1676], ["Ga", 0.8333, 0.5, 0.1676], ["Ga", 0.0, 0.8333, 0.1676], ["Ga", 1.0, 0.3333, 0.1676], ["N", 0.0, 0.5, 0.1814], ["N", 0.1667, 0.8333, 0.1814], ["N", 0.0, 0.0, 0.1814], ["N", 0.1667, 0.3333, 0.1814], ["N", 0.3333, 0.6667, 0.1814], ["N", 0.3333, 0.1667, 0.1814], ["N", 0.5, 0.5, 0.1814], ["N", 0.6667, 0.8333, 0.1814], ["N", 0.5, 0.0, 0.1814], ["N", 0.6667, 0.3333, 0.1814], ["N", 0.8333, 0.6667, 0.1814], ["N", 0.8333, 0.1667, 0.1814], ["Ga", 0.0, 0.5, 0.2235], ["Ga", 0.1667, 0.8333, 0.2235], ["Ga", 0.0, 0.0, 0.2235], ["Ga", 0.1667, 0.3333, 0.2235], ["Ga", 0.3333, 0.6667, 0.2235], ["Ga", 0.3333, 0.1667, 0.2235], ["Ga", 0.5, 0.5, 0.2235], ["Ga", 0.6667, 0.8333, 0.2235], ["Ga", 0.5, 0.0, 0.2235], ["Ga", 0.6667, 0.3333, 0.2235], ["Ga", 0.8333, 0.6667, 0.2235], ["Ga", 0.8333, 0.1667, 0.2235], ["N", 0.1667, 0.6667, 0.2373], ["N", 0.3333, 1.0, 0.2373], ["N", 0.1667, 0.1667, 0.2373], ["N", 0.3333, 0.5, 0.2373], ["N", 0.5, 0.8333, 0.2373], ["N", 0.5, 0.3333, 0.2373], ["N", 0.6667, 0.6667, 0.2373], ["N", 0.8333, 1.0, 0.2373], ["N", 0.6667, 0.1667, 0.2373], ["N", 0.8333, 0.5, 0.2373], ["N", 0.0, 0.8333, 0.2373], ["N", 1.0, 0.3333, 0.2373], ["H", 0.3333, 1.0, 0.2592], ["H", 0.1667, 0.1667, 0.2592], ["H", 0.3333, 0.5, 0.2592], ["H", 0.5, 0.8333, 0.2592], ["H", 0.6667, 0.6667, 0.2592], ["H", 0.6667, 0.1667, 0.2592], ["H", 0.8333, 0.5, 0.2592], ["H", 0.0, 0.8333, 0.2592], ["H", 1.0, 0.3333, 0.2592], ["Ti", 0.2761, 0.2114, 0.8365], ["Ti", 0.1388, 0.8938, 0.8372], ["Nb", 0.0145, 0.1847, 0.9388], ["O", 0.5769, 0.8751, 0.8994], ["O", 0.2161, 0.6795, 0.9093], ["Nb", 0.4262, 0.329, 0.6713], ["O", 0.5029, 0.4999, 0.7897], ["O", 0.8274, 0.1967, 0.864], ["Nb", 0.9881, 0.0808, 0.7921], ["N", 0.1529, 0.8123, 0.9579], ["O", 0.4622, 0.4524, 0.6414], ["O", 0.9921, 0.9594, 0.7618], ["O", 0.5622, 0.605, 0.8892], ["N", 0.9933, 0.6777, 0.7529], ["O", 0.5358, 0.8796, 0.8443], ["O", 0.9872, 0.4841, 0.9599], ["O", 0.156, 0.8445, 0.6975], ["O", 0.4648, 0.9254, 0.6994], ["O", 0.317, 0.0526, 0.824], ["O", 0.2781, 0.786, 0.7474], ["O", 0.5402, 0.1042, 0.8615], ["Ti", 0.8771, 0.1903, 0.6807], ["O", 0.6528, 0.4349, 0.9069], ["O", 0.2287, 0.3391, 0.8582], ["O", 0.3948, 0.1298, 0.6845], ["O", 0.111, 0.1608, 0.9082], ["O", 0.1657, 0.3654, 0.6404], ["O", 0.7423, 0.6004, 0.8501], ["O", 0.8187, 0.3505, 0.7539], ["O", 0.6996, 0.5424, 0.7474], ["O", 0.8622, 0.7752, 0.6988], ["Ti", 0.2048, 0.9959, 0.6632], ["Ti", 0.8364, 0.8193, 0.8308], ["O", 0.9833, 0.2699, 0.8107], ["Ti", 0.8503, 0.8837, 0.6693], ["O", 0.6, 0.703, 0.8265], ["Ti", 0.7494, 0.5985, 0.8897], ["Ti", 0.9721, 0.7114, 0.7121], ["O", 0.522, 0.0258, 0.6428], ["Ti", 0.2583, 0.0918, 0.9069], ["O", 0.9867, 0.3379, 0.9183], ["Ti", 0.8097, 0.4967, 0.7693], ["O", 0.2078, 0.8764, 0.6408], ["O", 0.7185, 0.1948, 0.6907], ["O", 0.1888, 0.206, 0.8038], ["Nb", 0.2169, 0.4527, 0.7188], ["N", 0.0031, 0.1036, 0.8535], ["Nb", 0.5266, 0.35, 0.9406], ["O", 0.2915, 0.6516, 0.9602], ["O", 0.9611, 0.1789, 0.7609], ["O", 0.4571, 0.9448, 0.9613], ["Nb", 0.5244, 0.8036, 0.8003], ["O", 0.3385, 0.9875, 0.9131], ["O", 0.3645, 0.1896, 0.9576], ["Nb", 0.6655, 0.0747, 0.8835], ["Nb", 0.0187, 0.2819, 0.8499], ["Nb", 0.1537, 0.6505, 0.7755], ["N", 0.0276, 0.9369, 0.8141], ["Ti", 0.8282, 0.3205, 0.9416], ["O", 0.5195, 0.4889, 0.9604], ["Ti", 0.224, 0.6502, 0.871], ["O", 0.8052, 0.7609, 0.9145], ["O", 0.333, 0.6873, 0.7979], ["N", 0.2547, 0.6124, 0.6974], ["O", 0.2783, 0.4734, 0.9124], ["O", 0.5913, 0.7665, 0.767], ["Nb", 0.142, 0.4967, 0.66], ["Ti", 0.9631, 0.3426, 0.7713], ["Ti", 0.3687, 0.4459, 0.8859], ["O", 0.295, 0.6496, 0.6417], ["O", 0.0235, 0.9721, 0.6479], ["Ti", 0.9709, 0.9856, 0.8838], ["O", 0.4052, 0.5131, 0.7356], ["O", 0.9772, 0.8327, 0.8615], ["N", 0.0538, 0.3481, 0.694], ["O", 0.8185, 0.6999, 0.7976], ["O", 0.8614, 0.0231, 0.6906], ["Ti", 0.6088, 0.4932, 0.8197], ["O", 0.2112, 0.0652, 0.8682], ["N", 0.1508, 0.3451, 0.9602], ["O", 0.3884, 0.2927, 0.9049], ["O", 0.6925, 0.4154, 0.8014], ["O", 0.3007, 0.3411, 0.6939], ["N", 0.6763, 0.3342, 0.9593], ["O", 0.8547, 0.6855, 0.9633], ["O", 0.3009, 0.1631, 0.6413], ["Ti", 0.5687, 0.7493, 0.8639], ["O", 0.9242, 0.6184, 0.9053], ["Ti", 0.7648, 0.489, 0.6663], ["O", 0.4574, 0.3535, 0.8401], ["Ti", 0.3136, 0.8402, 0.9385], ["O", 0.8076, 0.9541, 0.8079], ["O", 0.6055, 0.4382, 0.6881], ["Ti", 0.4337, 0.9797, 0.8333], ["O", 0.9812, 0.5059, 0.7932], ["O", 0.8415, 0.1869, 0.9621], ["O", 0.9915, 0.5012, 0.642], ["O", 0.67, 0.8405, 0.9598], ["O", 0.8442, 0.0272, 0.9116], ["Nb", 0.9834, 0.7527, 0.9342], ["Ti", 0.2941, 0.7947, 0.7091], ["O", 0.5118, 0.9703, 0.7985], ["Ti", 0.7062, 0.8514, 0.9232], ["O", 0.7144, 0.8368, 0.6438], ["Ti", 0.5605, 0.5851, 0.7561], ["O", 0.0722, 0.9298, 0.9142], ["O", 0.7685, 0.8632, 0.8665], ["O", 0.1302, 0.7837, 0.8027], ["O", 0.3701, 0.6208, 0.865], ["O", 0.2667, 0.821, 0.8514], ["O", 0.6919, 0.1838, 0.9139], ["O", 0.9959, 0.0406, 0.9628], ["N", 0.1344, 0.4812, 0.755], ["O", 0.6689, 0.3365, 0.643], ["Ti", 0.1586, 0.4969, 0.9388], ["O", 0.0839, 0.4827, 0.8603], ["Ti", 0.5395, 0.0862, 0.6782], ["Ti", 0.9903, 0.8132, 0.7805], ["O", 0.868, 0.1809, 0.6428], ["O", 0.8127, 0.6383, 0.6438], ["O", 0.9103, 0.5501, 0.6941]]}, "definitions": "The barrier for holes is the channel's valence edge less the insulator's, and that for electrons is the insulator's conduction edge less the channel's. By our own rule, the glass's valence edge passes over one filled level for every 20 anions, which in oxides usually puts it 0.2 to 0.7 eV under the highest, and with nitrogen can put it further. Its conduction edge passes over up to as many empty levels that are spread over fewer than ten atoms.", "run_times": ["r²SCAN and HSE06 on the channel's crystal (4 atoms): 11 s on 16 vCPUs (Intel Xeon).", "melt, quench and vibrations of the glass with PET-MAD, 6 runs (101 atoms): 1,855 to 2,249 s each on 4 vCPUs (AMD EPYC).", "r²SCAN relaxation of the glass in the DFT code, 6 runs (101 atoms): 320 to 1,122 s each on 16 vCPUs (Intel Xeon).", "levels of the glass in the DFT code, once with HSE06 and twice with dielectric-dependent PBE0, 6 runs (101 atoms): 328 to 439 s each on 16 vCPUs (Intel Xeon).", "melt and quench of the insulator on the channel with PET-MAD, 10 runs (289 atoms): 892 to 1,860 s each on 16 vCPUs (AMD EPYC, Intel Xeon).", "r²SCAN relaxation of the stack in the DFT code, 10 runs (379 atoms): 463 to 1,381 s each on 16 vCPUs (Intel Xeon)."]}